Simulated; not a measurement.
{"material": "amorphous SiO₂/largely crystalline HfO₂ with an oxide layer of 75% Rb and 25% Y", "family": "dipole layers between amorphous silica and largely crystalline hafnia", "design": {"dopant": "Rb", "codopant": "Y", "share": 25}, "added_cations_1e14_per_cm2": {"Rb": 5.44, "Y": 1.81}, "method": "Learned potentials made this structure. NEP89 quenched the two films, and PET-MAD relaxed them, and then, with every mass set to 25 u, melted the middle of the stack at 5000 K, held it at 3200 K for 4.5 ps, cooled it to 1400 K in 9 ps and then to 100 K, and relaxed it. r²SCAN at 500 eV (PAW, Γ point, dipole correction) then relaxed it for up to 12 steps, towards 0.12 eV/Å. Atoms tagged 0 stayed where the potentials put them, and those tagged 2 moved as one body. The undoped stacks' and crystalline oxides' values were calculated beforehand in the DFT code, with the same PAW files. A threshold shift is the vacuum step of a blank, which is the same stack with a layer of HfO₂, less this stack's.", "check_against_measurements": "This method missed its check: for six elements, differences between mean shifts were 0.32 V off, where 0.25 was allowed and predicting no change gives 0.44. That supports a large change's direction, and not its size. The other quantities are unchecked. No measured shift was compared for Rb. Measured with Y alone, in other stacks: −0.14 V for 0.1 nm of its oxide, and −0.22 V for 0.7 nm (Zheng et al., IEEE Transactions on Electron Devices, 2022).", "limits": "There is no silicon channel, gate metal or fixed charge, and the layer was put at the interface by hand. The potentials have no explicit long-range electrostatics. PET-MAD's energies favour large dipoles more than r²SCAN's do, so it probably exaggerates differences between layers. The slab's free faces can set its gap. The melt's height is fixed by an assumed volume for each oxide, which the added thickness mostly repeats.", "note": "This is one small glass. Its step scatters from glass to glass by 0.6 to 1.2 V, depending on the layer, so only the mean of many is a prediction. A state's shares are as the DFT code divides it among the atoms, and another division would give other shares.", "zero_of_the_shifts": "The blank only adds HfO₂ to HfO₂, which should shift nothing, yet its vacuum step lies 0.26 ± 0.05 V from that of the stack with no layer, for an unknown cause. So the zero of these shifts is unsure by about that much, and those from the blank were mostly more negative than the measured ones.", "threshold_shift_of_all_cells_V": {"mean": -1.668, "standard_error": 0.107, "cells": 122, "mean_from_the_stack_with_no_layer": -1.406}, "r2SCAN": {"vacuum_step_hafnia_less_silica_eV": -0.035, "slab_gap_eV": 3.94, "highest_filled_state_shares": {"Si": 0.0, "O": 0.96, "Hf": 0.04, "Rb": 0.0, "Y": 0.0}, "lowest_empty_state_shares": {"Si": 0.23, "O": 0.71, "Hf": 0.0, "Rb": 0.06, "Y": 0.0}, "threshold_shift_V": -2.057, "largest_force_left_eV_per_angstrom": 1.178, "dopants": {"Rb": {"effective_coordination_number": 6.26, "oxygen_bond_angstrom": 2.924, "share_of_its_oxygens_on_Si": 0.67, "share_of_its_oxygens_on_Hf": 0.53}, "Y": {"effective_coordination_number": 4.98, "oxygen_bond_angstrom": 2.251, "share_of_its_oxygens_on_Si": 0.55, "share_of_its_oxygens_on_Hf": 0.64}}, "Si_O_Si_bridges": 41, "oxygens_on_one_Si": 14, "O_O_bonds": 0}, "structure_from_the_learned_potentials": {"cell_angstrom": [10.5, 10.5, 29.0], "elements": "Si O Si Si Si O O O O Si O O Si O O O O O Si O O Si O O Si Si O Si O Si O O O O Si O O Si O Si O O O Si Si O Si Si Si O Si O O O Si O O O O O O O O Si O O O O O Si O O O Hf Hf Hf Hf Hf Hf O Hf O Hf O O O O O Hf Hf O O O O Hf O O O Hf O O O O O Hf O O O O Hf Hf Hf Hf O O O O O O O O Hf O Hf O O O Hf O O O O Hf O O O O Hf O Hf O O Hf O Rb Rb O Y Rb O Rb O Rb O Y O O Rb", "tags": "11110110001110111110001100100110001001000111100100111100011001000011011112122121111121212221122221111212121121221211221111211221112211222222122211111111111111", "positions_angstrom": [[9.505, 5.462, 13.166], [8.516, 6.739, 12.712], [3.121, 3.763, 16.515], [2.607, 7.834, 9.18], [8.864, 7.868, 6.176], [9.108, 1.426, 9.61], [1.773, 7.573, 10.556], [5.533, 2.681, 6.513], [7.373, 4.471, 5.873], [2.384, 2.802, 8.728], [9.507, 9.189, 12.515], [9.234, 3.948, 10.103], [4.56, 6.092, 11.628], [10.433, 10.126, 8.404], [3.18, 9.38, 9.164], [6.938, 8.792, 11.924], [8.825, 4.034, 12.973], [3.29, 1.591, 9.516], [7.792, 7.483, 9.176], [9.747, 3.645, 5.224], [7.304, 3.575, 8.317], [9.928, 2.061, 5.604], [1.947, 4.634, 15.851], [8.826, 7.992, 10.317], [4.35, 5.27, 8.633], [6.373, 3.944, 7.023], [0.649, 0.142, 13.848], [0.784, 9.171, 7.392], [3.167, 4.187, 8.514], [1.583, 6.841, 12.02], [10.424, 2.082, 11.746], [6.188, 0.344, 5.494], [8.029, 0.079, 7.34], [1.421, 7.861, 8.077], [10.091, 2.582, 10.302], [2.064, 2.247, 7.265], [4.922, 0.519, 7.847], [6.308, 0.43, 14.576], [10.311, 8.581, 6.255], [8.949, 4.845, 6.006], [3.718, 6.763, 8.712], [1.323, 8.066, 13.097], [2.137, 10.121, 16.103], [8.482, 4.574, 8.846], [4.147, 0.201, 9.221], [1.906, 10.106, 6.708], [2.13, 1.106, 6.132], [8.44, 8.14, 11.912], [5.07, 1.144, 6.347], [5.334, 5.141, 7.364], [5.751, 8.783, 10.817], [4.609, 7.726, 11.255], [5.143, 10.281, 10.459], [7.696, 5.883, 9.343], [7.746, 10.481, 5.734], [3.649, 1.097, 5.548], [9.071, 6.394, 5.5], [4.858, 5.184, 10.2], [5.496, 5.549, 12.733], [9.815, 1.931, 7.233], [0.899, 1.515, 5.133], [4.776, 10.373, 14.298], [9.45, 4.824, 7.563], [9.256, 0.728, 8.172], [8.181, 7.773, 7.66], [7.981, 8.925, 5.294], [2.959, 5.972, 12.115], [7.133, 1.206, 13.437], [8.751, 1.072, 5.017], [0.163, 9.125, 13.698], [6.376, 8.214, 9.422], [1.023, 2.894, 9.557], [5.935, 9.04, 19.28], [7.181, 9.119, 23.554], [7.255, 7.508, 19.158], [8.931, 6.535, 22.455], [5.429, 1.283, 22.453], [3.281, 3.789, 20.056], [5.429, 6.532, 22.456], [5.275, 3.653, 19.685], [3.882, 0.526, 16.008], [10.08, 10.265, 17.841], [8.744, 9.424, 16.304], [5.78, 6.411, 20.364], [1.928, 10.414, 23.924], [8.475, 8.992, 19.911], [0.184, 5.126, 21.976], [1.953, 5.369, 20.176], [0.18, 9.122, 23.555], [1.929, 6.533, 22.46], [0.176, 10.376, 21.971], [2.412, 1.912, 20.194], [0.052, 5.355, 17.733], [3.678, 10.371, 21.969], [0.18, 3.869, 23.557], [7.181, 2.396, 22.165], [1.927, 2.72, 23.98], [0.409, 2.431, 17.491], [6.965, 4.684, 19.967], [4.216, 0.404, 17.924], [8.642, 6.34, 20.321], [8.931, 7.97, 23.982], [7.116, 9.649, 15.196], [5.429, 10.412, 23.926], [7.1, 0.072, 19.83], [0.181, 7.652, 22.165], [0.321, 2.689, 14.834], [3.002, 3.767, 18.141], [8.928, 10.412, 23.93], [3.561, 0.343, 19.745], [8.931, 1.284, 22.454], [3.68, 9.119, 23.553], [10.474, 9.505, 19.685], [1.93, 7.973, 23.983], [9.068, 1.008, 20.247], [0.337, 7.611, 19.29], [7.182, 10.369, 21.969], [3.679, 7.645, 22.168], [7.318, 1.436, 18.318], [5.4, 1.024, 20.433], [9.892, 5.597, 14.736], [10.347, 4.206, 16.144], [0.179, 2.404, 22.162], [0.707, 1.058, 16.027], [4.645, 4.161, 16.17], [7.181, 7.646, 22.166], [8.927, 5.162, 23.926], [10.488, 5.686, 19.606], [5.878, 1.489, 15.795], [9.254, 0.772, 15.622], [5.43, 2.72, 23.979], [3.676, 5.119, 21.973], [9.188, 2.223, 18.519], [2.002, 9.664, 19.748], [7.177, 5.12, 21.971], [3.679, 2.396, 22.166], [5.428, 5.161, 23.929], [3.678, 3.868, 23.556], [8.931, 2.72, 23.982], [1.927, 1.285, 22.451], [8.513, 3.408, 16.798], [5.43, 7.971, 23.98], [7.18, 3.868, 23.554], [1.93, 5.163, 23.936], [6.582, 6.468, 15.126], [2.366, 3.41, 13.193], [10.023, 8.534, 15.057], [9.233, 1.858, 13.589], [1.659, 7.302, 16.146], [0.38, 5.767, 12.22], [6.509, 3.259, 11.625], [8.9, 3.817, 19.642], [1.496, 10.447, 11.221], [2.826, 2.209, 15.911], [6.344, 3.16, 17.118], [7.911, 7.996, 17.363], [6.927, 5.526, 18.216], [3.538, 7.374, 19.03]]}, "structure_after_r2SCAN": {"cell_angstrom": [10.5, 10.5, 29.0], "elements": "Si O Si Si Si O O O O Si O O Si O O O O O Si O O Si O O Si Si O Si O Si O O O O Si O O Si O Si O O O Si Si O Si Si Si O Si O O O Si O O O O O O O O Si O O O O O Si O O O Hf Hf Hf Hf Hf Hf O Hf O Hf O O O O O Hf Hf O O O O Hf O O O Hf O O O O O Hf O O O O Hf Hf Hf Hf O O O O O O O O Hf O Hf O O O Hf O O O O Hf O O O O Hf O Hf O O Hf O Rb Rb O Y Rb O Rb O Rb O Y O O Rb", "tags": "11110110001110111110001100100110001001000111100100111100011001000011011112122121111121212221122221111212121121221211221111211221112211222222122211111111111111", "positions_angstrom": [[9.726, 5.577, 13.227], [8.703, 6.847, 12.812], [3.679, 4.001, 16.473], [2.632, 7.861, 9.168], [8.864, 7.868, 6.176], [9.076, 1.428, 9.598], [1.857, 7.632, 10.566], [5.533, 2.681, 6.513], [7.373, 4.471, 5.873], [2.384, 2.802, 8.728], [9.68, 9.26, 12.506], [9.262, 3.948, 10.081], [4.676, 6.162, 11.598], [10.433, 10.126, 8.404], [3.208, 9.406, 9.14], [7.074, 8.856, 11.928], [8.991, 4.178, 13.056], [3.323, 1.616, 9.514], [7.865, 7.501, 9.205], [9.747, 3.645, 5.224], [7.304, 3.575, 8.317], [9.928, 2.061, 5.604], [2.46, 4.748, 15.734], [8.922, 7.977, 10.339], [4.35, 5.27, 8.633], [6.373, 3.944, 7.023], [0.88, 0.205, 13.801], [0.784, 9.171, 7.392], [3.167, 4.187, 8.514], [1.714, 6.904, 12.034], [10.378, 2.077, 11.748], [6.188, 0.344, 5.494], [8.029, 0.079, 7.34], [1.421, 7.861, 8.077], [10.088, 2.564, 10.3], [2.064, 2.247, 7.265], [4.922, 0.519, 7.847], [6.682, 0.59, 14.543], [10.311, 8.581, 6.255], [8.949, 4.845, 6.006], [3.718, 6.763, 8.712], [1.477, 8.13, 13.1], [2.711, 10.194, 15.828], [8.486, 4.577, 8.846], [4.178, 0.217, 9.238], [1.906, 10.106, 6.708], [2.13, 1.106, 6.132], [8.592, 8.208, 11.946], [5.07, 1.144, 6.347], [5.334, 5.141, 7.364], [5.863, 8.842, 10.843], [4.712, 7.784, 11.234], [5.199, 10.315, 10.456], [7.726, 5.896, 9.351], [7.746, 10.481, 5.734], [3.649, 1.097, 5.548], [9.071, 6.394, 5.5], [4.904, 5.201, 10.184], [5.633, 5.61, 12.681], [9.815, 1.931, 7.233], [0.899, 1.515, 5.133], [5.151, 10.61, 14.249], [9.45, 4.824, 7.563], [9.256, 0.728, 8.172], [8.181, 7.773, 7.66], [7.981, 8.925, 5.294], [3.09, 6.034, 12.114], [7.488, 1.365, 13.408], [8.751, 1.072, 5.017], [0.32, 9.201, 13.722], [6.479, 8.278, 9.446], [1.014, 2.839, 9.541], [6.597, 8.752, 19.353], [7.846, 8.819, 23.476], [7.895, 7.267, 19.073], [9.596, 6.235, 22.377], [6.093, 0.983, 22.374], [3.982, 3.913, 19.896], [6.094, 6.232, 22.378], [5.854, 3.457, 19.348], [4.399, 0.64, 16.051], [10.77, 10.278, 17.774], [8.9, 9.63, 16.451], [6.35, 6.175, 20.283], [2.593, 10.114, 23.845], [9.178, 8.72, 19.831], [0.849, 4.826, 21.898], [2.657, 5.61, 20.264], [0.845, 8.821, 23.477], [2.594, 6.233, 22.381], [0.841, 10.075, 21.893], [3.249, 2.102, 19.819], [0.548, 5.205, 17.811], [4.342, 10.07, 21.89], [0.845, 3.569, 23.479], [7.846, 2.096, 22.087], [2.592, 2.42, 23.902], [0.936, 2.457, 17.308], [7.51, 4.449, 19.878], [4.757, -0.021, 17.855], [9.336, 5.974, 20.192], [9.596, 7.67, 23.904], [7.472, 9.782, 15.109], [6.094, 10.111, 23.847], [7.773, -0.237, 19.753], [0.846, 7.352, 22.086], [0.92, 2.755, 14.692], [3.589, 4.36, 18.055], [9.592, 10.112, 23.851], [4.229, 0.4, 19.666], [9.596, 0.984, 22.376], [4.345, 8.819, 23.475], [11.096, 9.55, 19.628], [2.594, 7.673, 23.905], [9.711, 0.774, 20.084], [1.098, 7.703, 19.024], [7.846, 10.069, 21.891], [4.344, 7.345, 22.089], [8.066, 0.47, 17.782], [6.134, 0.835, 20.308], [10.295, 5.663, 14.744], [10.897, 4.211, 16.102], [0.844, 2.103, 22.084], [1.265, 1.076, 15.794], [5.196, 4.322, 16.001], [7.846, 7.346, 22.088], [9.592, 4.861, 23.848], [11.284, 5.886, 19.555], [6.347, 1.608, 15.834], [9.768, 0.901, 15.763], [6.095, 2.419, 23.901], [4.341, 4.818, 21.895], [9.68, 1.76, 17.989], [2.577, 9.9, 19.858], [7.842, 4.82, 21.893], [4.344, 2.096, 22.087], [6.092, 4.861, 23.851], [4.343, 3.568, 23.478], [9.596, 2.42, 23.904], [2.592, 0.985, 22.373], [9.014, 3.268, 16.432], [6.095, 7.67, 23.901], [7.845, 3.567, 23.476], [2.594, 4.862, 23.858], [6.842, 6.751, 15.099], [3.233, 3.497, 13.288], [10.232, 8.714, 15.106], [9.519, 2.11, 13.75], [1.807, 7.469, 16.233], [0.499, 5.85, 12.166], [6.732, 3.355, 11.665], [8.698, 3.036, 19.158], [1.556, 10.502, 11.225], [3.435, 2.357, 16.127], [6.893, 3.406, 17.028], [8.327, 7.947, 17.279], [7.496, 5.366, 18.103], [4.164, 7.492, 18.923]]}, "run_times": ["melt and quench of 2 cells with the learned potential PET-MAD, 64 runs (158 atoms): 3,027 to 5,849 s each on 4 vCPUs (AMD EPYC).", "r²SCAN relaxation, 123 runs (158 atoms): 144 to 1,060 s each on 16 vCPUs (AMD EPYC, Intel Xeon).", "HSE06 single point, 4 runs (158 atoms): 428 to 952 s each on 16 vCPUs (AMD EPYC, Intel Xeon)."]}